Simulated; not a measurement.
{"formula": "MgC2O4·2H2O", "space_group": "Fddd", "property": "effective masses", "method": {"name": "r²SCAN+rVV10 without spin–orbit coupling or phonons, as the bare bands' conductivity masses, averaged over each edge's carriers at 300 K", "program": "The DFT code and BoltzTraP2 26.3.1"}, "notes": ["A carrier's mass is the harmonic mean over directions.", "The distance to the next band is the least at one k-point, among the states within 0.1 eV of the edge.", "Coordinates of k are in the reciprocal axes of the conventional cell.", "The remaining notes are on the crystal's structure and ground state.", "The gap in r²SCAN+rVV10 is typically 20 to 30% too narrow, by our tests."], "caution": "Some of these results are doubtful; see the notes after them.", "structure": {"origin_choice": 2, "cell": {"a": 5.388, "b": 12.239, "c": 15.294}, "sites": [["Mg", "8a", 0.125, 0.125, 0.125], ["H", "32h", 0.1054, 0.3366, 0.0728], ["C", "16g", 0.125, 0.125, 0.574], ["O", "16f", 0.125, 0.2915, 0.125], ["O", "32h", 0.0828, 0.3723, 0.7872]], "relaxed_in": "r²SCAN+rVV10", "starting_structure": "a measured one from the Crystallography Open Database"}, "values": {"electron_mass_mₑ": 5.1, "electron_masses_by_direction_mₑ": {"along a": 3.1, "along c": 4.9, "along b": 18}, "electron_density_of_states_mass_mₑ": 4.9, "effective_density_of_conduction_states_at_300_K_per_cm3": 2.7e+20, "conduction_bottom_at": "Γ", "distance_to_the_next_conduction_band_eV": 0.0, "hole_mass_mₑ": 6.6, "hole_masses_by_direction_mₑ": {"along c": 4.8, "along a": 4.9, "along b": 26}, "hole_density_of_states_mass_mₑ": 10, "effective_density_of_valence_states_at_300_K_per_cm3": 8.4e+20, "valence_top_at": "near k = (0.58, 0, 0)", "distance_to_the_next_valence_band_eV": 0.0}, "ground_state": {"method": "r²SCAN+rVV10", "program": "dft", "energy_above_hull_meV_per_atom": 40, "magnetic_order": "none"}, "notes_on_the_results": {"on_the_method": {"known_error": "We have no test on bands as narrow as its electrons' and holes', whose masses depend strongly on the functional, and whose real carriers often hop as small polarons."}}, "run_times": {"this_property": ["r²SCAN+rVV10 single point with band energies, 5 runs (26 atoms, 45 k-points): from 7 s (bands at 46 k-points) to 18 s (bands at 320 k-points) on 16 vCPUs (AMD EPYC), summing to 61 s.", "r²SCAN+rVV10 single point with band energies (26 atoms, 45 k-points, bands at 1 k-point): 8 s on 4 vCPUs (AMD EPYC).", "BoltzTraP2, band interpolation and Boltzmann transport (26 atoms, 8 bands, 344 irreducible k-points): 6 s on 4 vCPUs (Intel Xeon).", "Together these used 17 vCPU-minutes."]}}